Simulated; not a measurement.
{"formula": "Ag3SeF", "space_group": "P2_1/c", "property": "band gap", "method": {"name": "HSE06, without phonons or spin–orbit coupling, but for the values that name the coupling", "program": "dft", "known_error": "In our tests on 80 compounds of Cu or Ag, HSE06 missed the measured gap by 0.35 eV on average, and was usually too narrow."}, "notes": ["HSE06's band edges were sought on its k-mesh, at points where the ground state's bands lie at or near their edges, and where its own levels pointed to a narrower gap. So a place that symmetry doesn't fix is usually taken from those bands, and is only rough.", "The change that spin–orbit coupling makes to the gap is from HSE06 made self-consistent with it.", "Coordinates of k are in the reciprocal axes of the conventional cell."], "values": {"band_gap_eV": 0.73, "gap_type": "indirect", "valence_top_at": "near k = (0.02, 0.28, 0.01)", "conduction_bottom_at": "Γ", "least_direct_gap_eV": 0.81, "least_direct_gap_at": "Γ", "band_gap_with_spin_orbit_eV": 0.72, "least_direct_gap_with_spin_orbit_eV": 0.81}, "structure": {"cell": {"a": 7.549, "b": 5.416, "c": 9.714, "beta": 115.87}, "sites": [["Ag", "4e", 0.0139, 0.0583, 0.3115], ["Ag", "4e", 0.2042, 0.6303, 0.5174], ["Ag", "4e", 0.3802, 0.1856, 0.8539], ["Se", "4e", 0.3272, 0.6864, 0.82], ["F", "4e", 0.1498, 0.2183, 0.5672]], "relaxed_in": "r²SCAN", "starting_structure": "a calculated one from the Alexandria database"}, "ground_state": {"method": "r²SCAN", "program": "dft", "energy_above_hull_meV_per_atom": 0, "band_gap_eV": 0.23, "magnetic_order": "none"}, "run_times": {"this_property": ["HSE06 single point with band energies, 4 runs (20 atoms): from 33 s (12 k-points, bands at 5 k-points) to 97 s (50 k-points, bands at 7 k-points) on 16 vCPUs (AMD EPYC), summing to 4.0 min.", "HSE06 single point, 2 runs (20 atoms): 21 s (12 k-points) and 72 s (50 k-points) on 16 vCPUs (AMD EPYC).", "r²SCAN+SOC single point with band energies (20 atoms, 36 k-points, with a search for the band edges over many further k-points): 42 s on 16 vCPUs (AMD EPYC).", "HSE06+SOC single point with band energies, 2 runs (20 atoms, 12 k-points): 2.5 min (bands at 2 k-points) and 4.2 min (bands at 5 k-points) on 32 vCPUs.", "Together these used 5.2 vCPU-hours."]}}